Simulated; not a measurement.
{"formula": "Lu2Mo3O12", "space_group": "C2/c", "property": "band gap", "method": {"name": "HSE06, without phonons or spin–orbit coupling, but for the values that name the coupling", "program": "dft"}, "notes": ["HSE06's band edges were sought on its k-mesh, at points where the ground state's bands lie at or near their edges, and where its own levels pointed to a narrower gap. So a place that symmetry doesn't fix is usually taken from those bands, and is only rough.", "Coordinates of k are in the reciprocal axes of the conventional cell."], "structure": {"cell": {"a": 7.421, "b": 11.173, "c": 11.193, "beta": 109.12}, "sites": [["Lu", "8f", 0.1669, 0.123, 0.0902], ["Mo", "4e", 0, 0.8716, 0.25], ["Mo", "8f", 0.1492, 0.388, 0.5594], ["O", "8f", 0.0569, 0.4613, 0.9159], ["O", "8f", 0.0515, 0.2809, 0.4439], ["O", "8f", 0.1299, 0.207, 0.8934], ["O", "8f", 0.133, 0.0463, 0.457], ["O", "8f", 0.1729, 0.0381, 0.7205], ["O", "8f", 0.2348, 0.313, 0.7067]], "relaxed_in": "r²SCAN", "starting_structure": "a guess, made by putting other elements into another crystal's structure, and relaxing or resizing it with learned potentials"}, "values": {"band_gap_eV": 4.54, "gap_type": "indirect", "valence_top_at": "near k = (0.25, 0.99, 0.17)", "conduction_bottom_at": "Γ", "least_direct_gap_eV": 4.59, "least_direct_gap_at": "Γ", "band_gap_with_spin_orbit_eV": 4.54}, "ground_state": {"method": "r²SCAN", "program": "dft", "energy_above_hull_meV_per_atom": 8, "band_gap_eV": 3.49, "magnetic_order": "none"}, "notes_on_the_results": {"notes": ["Spin–orbit coupling doesn't change the gap in r²SCAN on this structure, and so is taken not to change HSE06's.", "The remaining notes are on the crystal's structure and ground state.", "The crystal lies 8 meV per atom above another structure of this formula, one from the Materials Project in space group Pbcn."], "on_the_method": {"known_error": "In our tests on 35 oxides of early transition metals to which it gave over 4 eV, HSE06's gap was always wider than the measured one, mostly an edge of absorption, by 1.0 eV on average."}}, "run_times": {"this_property": ["HSE06 single point with band energies (34 atoms, 12 k-points, bands at 5 k-points): 47 s on 16 vCPUs (AMD EPYC).", "r²SCAN+SOC single point with band energies (34 atoms, 24 k-points, with a search for the band edges over many further k-points): 67 s on 16 vCPUs (AMD EPYC).", "Together these used 30 vCPU-minutes.", "Of these, the runs added for a study of the band edges with spin–orbit coupling (methods run: r²SCAN+SOC) used 18 vCPU-minutes.", "A calculation may also rest on runs that weren't added for it."]}}